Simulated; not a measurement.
{"formula": "Bi2FePd3O8", "space_group": "P-1", "property": "phonon spectrum", "method": {"name": "harmonic phonons by finite displacements in r²SCAN+U", "program": "The DFT code for the forces and phonopy 4.13 for the interpolation, with our own scripts for the force constants and sums", "known_error": "In our tests on crystals that r²SCAN makes magnetic metals, the highest optical frequency at Γ, without any longitudinal shift, was typically 4% from the measured one and at worst 19% (12 crystals), but it gave a stable ferromagnet (hcp Co) a large imaginary mode in two programs."}, "notes": ["The force constants are from frozen waves at 8 distinct wavevectors, on a superlattice that is at least 11 Å across.", "The electrons are smeared by 0.15 eV, which weakens any anomaly that comes from the Fermi surface.", "The sums over the modes are given whether or not the crystal survives to each temperature, and leave out anharmonicity, thermal expansion, the electrons' part and the spins' part.", "The k-points can move a metal's low modes far: in our tests a denser mesh raised one by half in one metal, and made a large imaginary one real in another.", "An instability that the Fermi surface causes between the calculated wavevectors could be missed, as could a weak one to a uniform strain.", "The Debye temperature is that of a Debye spectrum with the same mean frequency, and can lie far from the usual one, which rests on the sound waves.", "The dispersion's lines are in the reciprocal axes of the conventional cell, and run from Γ up to the wave that doubles the primitive cell. A point with * is interpolated, which is least sure for the lowest branches, and can make a real mode imaginary.", "Wavevectors q are in the reciprocal axes of the conventional cell.", "The vibrations are calculated without spin–orbit coupling, which can shift them with such heavy atoms.", "The remaining notes are on the crystal's structure and ground state.", "r²SCAN+U can choose the wrong magnetic order, or give one to a crystal that really has none."], "caution": "Some of these results are doubtful; see the notes after them.", "values": {"has_imaginary_modes": false, "highest_frequency_cm-1": 651, "optical_frequencies_at_gamma_cm-1": [67, 92, 101, 104, 114, 119, 142, 157, 181, 183, 197, 206, 239, 242, 266, 269, 295, 319, 331, 356, 358, 362, 400, 412, 422, 429, 439, 455, 472, 491, 493, 504, 539, 542, 560, 593, 614, 630, 636], "frequencies_at_zone_boundary_cm-1": {"q = (0, 1/2, 1/2)": [46, 54, 68, 89, 98, 107, 108, 113, 139, 148, 158, 180, 187, 200, 204, 213, 215, 236, 265, 295, 348, 349, 372, 376, 384, 388, 392, 404, 414, 448, 461, 465, 468, 494, 520, 551, 555, 557, 595, 614, 630, 651], "q = (1/2, 1/2, 1/2)": [50, 61, 73, 88, 90, 103, 114, 125, 134, 152, 156, 163, 175, 182, 186, 215, 245, 259, 299, 307, 315, 325, 355, 362, 373, 387, 396, 403, 439, 439, 450, 460, 495, 497, 505, 539, 561, 564, 602, 604, 635, 642], "q = (0, 0, 1/2)": [50, 68, 74, 77, 82, 101, 114, 116, 124, 151, 152, 171, 183, 187, 198, 202, 242, 255, 296, 317, 319, 345, 356, 367, 380, 385, 396, 404, 439, 440, 452, 455, 475, 488, 515, 541, 558, 564, 595, 612, 630, 641], "q = (1/2, 0, 0)": [53, 56, 66, 70, 91, 100, 118, 121, 122, 135, 148, 160, 179, 196, 199, 217, 226, 267, 295, 313, 321, 346, 348, 354, 384, 387, 393, 422, 423, 435, 465, 474, 481, 482, 508, 539, 560, 561, 597, 613, 632, 638], "q = (1/2, 0, 1/2)": [55, 64, 71, 91, 95, 98, 101, 111, 118, 124, 144, 163, 182, 194, 206, 211, 232, 246, 276, 319, 326, 335, 356, 373, 382, 394, 397, 411, 426, 437, 459, 478, 489, 492, 513, 530, 552, 555, 597, 611, 636, 637], "q = (1/2, 1/2, 0)": [57, 60, 76, 86, 86, 106, 116, 118, 123, 144, 156, 182, 184, 187, 199, 213, 235, 257, 266, 292, 316, 341, 348, 350, 357, 396, 405, 422, 426, 463, 468, 481, 491, 499, 511, 514, 544, 556, 608, 610, 634, 636], "q = (0, 1/2, 0)": [70, 71, 79, 83, 89, 90, 113, 121, 127, 164, 173, 179, 187, 196, 205, 215, 215, 222, 312, 314, 315, 336, 349, 373, 373, 388, 396, 409, 415, 441, 455, 469, 483, 484, 516, 532, 553, 567, 604, 617, 631, 647]}, "dispersion_cm-1": {"(ζ, 0, 0)": {"ζ = 0": [0, 0, 0, 67, 93, 101, 104, 114, 119, 142, 157, 181, 183, 197, 206, 239, 242, 266, 269, 295, 319, 331, 356, 358, 362, 400, 412, 422, 429, 439, 455, 472, 491, 493, 504, 539, 542, 560, 593, 614, 630, 636], "ζ = 1/4*": [34, 45, 55, 81, 93, 100, 101, 112, 119, 137, 152, 171, 186, 195, 200, 230, 234, 267, 281, 305, 321, 336, 347, 358, 373, 397, 406, 419, 428, 434, 465, 473, 483, 496, 497, 542, 549, 562, 595, 614, 632, 637], "ζ = 1/2": [53, 56, 66, 70, 91, 100, 118, 121, 122, 135, 148, 160, 179, 196, 199, 217, 226, 267, 295, 313, 321, 346, 348, 354, 384, 387, 393, 422, 423, 435, 465, 474, 481, 482, 508, 539, 560, 561, 597, 613, 632, 638]}, "(0, ζ, 0)": {"ζ = 0": [0, 0, 0, 67, 93, 101, 104, 114, 119, 142, 157, 181, 183, 197, 206, 239, 242, 266, 269, 295, 319, 331, 356, 358, 362, 400, 412, 422, 429, 439, 455, 472, 491, 493, 504, 539, 542, 560, 593, 614, 630, 636], "ζ = 1/4*": [43, 48, 62, 90, 95, 101, 109, 118, 128, 136, 161, 181, 185, 193, 202, 228, 231, 255, 280, 307, 316, 333, 351, 366, 370, 396, 407, 411, 422, 447, 455, 473, 479, 492, 507, 540, 548, 564, 597, 617, 628, 642], "ζ = 1/2": [70, 71, 79, 83, 89, 90, 113, 121, 127, 164, 173, 179, 187, 196, 205, 215, 215, 222, 312, 314, 315, 336, 349, 373, 373, 388, 396, 409, 415, 441, 455, 469, 483, 484, 516, 532, 553, 567, 604, 617, 631, 647]}, "(0, 0, ζ)": {"ζ = 0": [0, 0, 0, 67, 93, 101, 104, 114, 119, 142, 157, 181, 183, 197, 206, 239, 242, 266, 269, 295, 319, 331, 356, 358, 362, 400, 412, 422, 429, 439, 455, 472, 491, 493, 504, 539, 542, 560, 593, 614, 630, 636], "ζ = 1/4*": [33, 41, 53, 92, 97, 99, 106, 114, 124, 131, 153, 178, 183, 189, 196, 229, 242, 260, 286, 310, 319, 327, 352, 365, 383, 395, 399, 412, 428, 438, 455, 472, 483, 485, 519, 531, 552, 561, 594, 615, 630, 639], "ζ = 1/2": [50, 68, 74, 77, 82, 101, 114, 116, 124, 151, 152, 171, 183, 187, 198, 202, 242, 255, 296, 317, 319, 345, 356, 367, 380, 385, 396, 404, 439, 440, 452, 455, 475, 488, 515, 541, 558, 564, 595, 612, 630, 641]}}, "density_of_states": {"bin_width_cm-1": 40, "percent_of_modes": [1, 7, 11, 7, 9, 6, 4, 4, 7, 7, 8, 6, 7, 6, 3, 6, 1]}, "mean_frequency_cm-1": 322, "mean_frequency_by_element_cm-1": {"Bi": 95, "Fe": 234, "Pd": 210, "O": 431}, "debye_temperature_of_the_mean_frequency_K": 617, "widest_gap_cm-1": 24, "branch_groups": [{"branches": 38, "range_cm-1": [0, 569], "kinetic_energy_percent": {"O": 53, "Pd": 23, "Bi": 16}}, {"branches": 2, "range_cm-1": [593, 618], "kinetic_energy_percent": {"O": 92}}, {"branches": 2, "range_cm-1": [627, 651], "kinetic_energy_percent": {"O": 94}}], "zero_point_energy_meV_per_atom": 59.8, "vibrational_free_energy_meV_per_atom": {"50 K": 60, "100 K": 57, "200 K": 46, "298 K": 27, "600 K": -68, "1000 K": -251}, "vibrational_entropy_J_per_K_mol_atoms": {"50 K": 2.1, "100 K": 6.4, "200 K": 14.9, "298 K": 22.2, "600 K": 37.5, "1000 K": 49.7}, "isochoric_heat_capacity_J_per_K_mol_atoms": {"50 K": 4.0, "100 K": 8.8, "200 K": 16.1, "298 K": 19.9, "600 K": 23.4, "1000 K": 24.4}, "isochoric_specific_heat_at_298_K_J_per_g_K": 0.302, "mean_on_site_force_constant_N_per_m": {"Bi": 146, "Fe": 213, "Pd": 383, "O": 192}, "rms_displacement_along_one_axis_at_298_K_Å": {"Bi": 0.082, "Fe": 0.075, "Pd": 0.064, "O": 0.079}, "rms_displacement_along_one_axis_at_0_K_Å": {"Bi": 0.032, "Fe": 0.04, "Pd": 0.032, "O": 0.054}, "rms_displacement_by_axis_at_298_K_Å": {"Bi": {"a": 0.08, "b": 0.08, "c": 0.08}, "Fe": {"a": 0.07, "b": 0.074, "c": 0.079}, "Pd": {"a": 0.07, "b": 0.063, "c": 0.064}, "O": {"a": 0.086, "b": 0.077, "c": 0.079}}}, "structure": {"cell": {"a": 5.561, "b": 6.051, "c": 6.466, "alpha": 114.38, "beta": 96.94, "gamma": 110.21}, "sites": [["Bi", "2i", 0.3568, 0.745, 0.6522], ["Fe", "1a", 0, 0, 0], ["Pd", "1b", 0, 0, 0.5], ["Pd", "1c", 0, 0.5, 0], ["Pd", "1e", 0.5, 0.5, 0], ["O", "2i", 0.0214, 0.3681, 0.2427], ["O", "2i", 0.1434, 0.8939, 0.2278], ["O", "2i", 0.3383, 0.3578, 0.6477], ["O", "2i", 0.3764, 0.1495, 0.9935]], "relaxed_in": "r²SCAN+U (U = 2.5 eV on Fe)", "starting_structure": "a guess, made by putting other elements into another crystal's structure, and relaxing or resizing it with learned potentials"}, "ground_state": {"method": "r²SCAN+U", "program": "dft", "energy_above_hull_meV_per_atom": 0, "magnetic_order": "ferromagnetic", "kind_of_order_is_decided_in_this_method": false}, "notes_on_the_results": {"notes": ["The zone's boundary is listed only where a wave doubles the cell. The softest mode there has 93% of its kinetic energy on Bi. Bi moves furthest.", "It's calculated as a metal, without LO–TO splitting, so if the real crystal has a gap, the top of each band of modes may be too low.", "The forces are those of its calculated ferromagnetic order at 0 K.", "The remaining notes are on the crystal's structure and ground state.", "The magnetic order is undecided, since the lowest states are too close to rank with confidence.", "The ground state's Fermi level lies about 0.7 eV below a gap of about 0.4 eV, with 1 hole between them for every 14 atoms.", "The crystal comes out as a metal with its U, which suits insulators: a U favours moments, and an order of charges or orbitals that would open a gap can be missed."]}, "run_times": {"this_property": ["r²SCAN+U single point, 215 runs (spin-polarised): from 22 s (14 atoms, 256 k-points) to 3.2 min (28 atoms, 128 k-points) on 16 vCPUs, summing to 4.1 h.", "phonopy, phonon spectrum and thermal properties from given force constants (14 atoms): 3 s on 4 vCPUs (AMD EPYC).", "phonopy, phonon density of states from given force constants (14 atoms): 2 s on 4 vCPUs (AMD EPYC).", "phonopy, phonon dispersion from given force constants (14 atoms): 2 s on 4 vCPUs (AMD EPYC).", "Together these used 66 vCPU-hours."]}}